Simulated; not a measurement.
{"formula": "Sr2CoPtN", "space_group": "P4/mmm", "property": "magnetic ground state among collinear orders", "method": {"name": "r²SCAN", "program": "dft", "known_error": "On metals of V to Ni other than oxides and halides in our tests, it told rightly whether a magnet has a net moment or is an antiferromagnet in 82 of 96, made strong magnets' net moments 14% too large on average, and gave moments to 13 of 22 that have no magnetic order. Its competing phases and elements may have used any of our builds. Put on one zero, their energies agreed within 0.13 meV per atom in nine of ten, but about one magnetic run in fifty ended in another state."}, "notes": ["The moments are spins alone, and a site's is that within a sphere whose radius is about 0.4 of its atom's shortest bond.", "The values with spin–orbit coupling rest on a further run, with no atom moved and the spins started along c. All the others leave it out.", "Plain r²SCAN's moments in the antiferromagnetic metals that we tested were about right where the measured ones are large, but 1 to 2 μB too high where those are about 2 μB or less. Plain r²SCAN also gives moments, small or large, to many metals that have no magnetic order."], "caution": "Some of these results are doubtful; see the notes after them.", "values": {"magnetic_order": "antiferromagnetic", "kind_of_order_is_decided_in_this_method": true, "net_moment_μB_per_formula_unit": 0.0, "site_moments_μB": {"Co": [1.4, -1.4]}, "with_spin_orbit": {"sizes_of_spin_moments_μB": {"Co": 1.4}}, "without_it_on_the_same_k_points": {"sizes_of_spin_moments_μB": {"Co": 1.4}}, "list_of_orders": [{"order": "the ground state's order (spins opposed in all of the Co–Co pairs at 3.56 Å and half at 5.33 Å)", "energy_meV_per_magnetic_atom": -381}, {"order": "spins opposed in all of the Co–Co pairs at 3.56 Å and none at 5.33 Å", "energy_meV_per_magnetic_atom": -363}, {"order": "spins opposed in all of the Co–Co pairs at 3.56 Å and all at 5.33 Å", "energy_meV_per_magnetic_atom": -362}, {"order": "spins opposed in half of the Co–Co pairs at 3.56 Å and none at 5.33 Å", "energy_meV_per_magnetic_atom": -176}, {"order": "parallel spins (0.3 μB on Co)", "energy_meV_per_magnetic_atom": 0}]}, "structure": {"cell": {"a": 5.331, "c": 3.557}, "sites": [["Sr", "2e", 0, 0.5, 0.5], ["Co", "1a", 0, 0, 0], ["Pt", "1c", 0.5, 0.5, 0], ["N", "1b", 0, 0, 0.5]], "relaxed_in": "r²SCAN", "starting_structure": "a calculated one from the Alexandria database"}, "ground_state": {"method": "r²SCAN", "program": "dft", "energy_above_hull_meV_per_atom": 52}, "notes_on_the_results": {"notes": ["By their coarse meshes of k-points, the list's energies can be several meV off.", "Spins are opposed in all of the Co–Co pairs at 3.56 Å. The spins form alternating (101) layers, 3.0 Å apart. The pairs that N bridges at over 140° are Co–N–Co at 3.56 Å (180°), all opposed.", "This is the lowest state found from 17 collinear starts. The list's distances and energies, per Co, are from rougher runs with fewer k-points, on one structure close to the final one. With the two compared states relaxed and with the full k-points, this state lies 338 meV per Co below the state without moments. The list leaves out further states, from +68 up.", "The ground state's bands, in r²SCAN, touch or overlap only slightly, and that functional can close a real gap.", "Spin–orbit coupling takes the ground state's density of states at the Fermi level from 0.03 to 0.08 per eV per atom."]}}